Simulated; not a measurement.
{"material": "amorphous Si₆₈Li₂₁Y₁₁ oxide", "nominal_atomic_percent": {"Li": 7.98, "O": 61.98, "Si": 25.86, "Y": 4.18}, "how_its_cells_were_made": "The learned potential PET-MAD-S 1.6 cooled 6 melts of about 99 atoms (starting temperature 4300 to 4500 K) at 120 K/ps, with its pressure corrected to DFT's, to 45% of their starting temperature, and then to 300 K in a few ps. VASP, in r²SCAN+rVV10 without spin, then relaxed each glass's atoms and volume at 0 K. Springs kept the hot anions from pairing. So fast a quench leaves more disorder than a real glass has, and the composition may really crystallise or unmix.", "cell": "Number 1 of 6. One cell's values scatter about the glass's.", "atoms_in_the_cell": {"Li": 8, "O": 62, "Si": 26, "Y": 4}, "structure": {"method": "A learned potential's quench, last relaxed in r²SCAN+rVV10 by our DFT code.", "cubic_cell_side_angstrom": 10.981, "positions_angstrom": {"Li": [[10.16, 7.14, 6.49], [0.75, 1.59, 9.63], [2.89, 0.16, 6.47], [2.91, 7.85, 0.58], [8.35, 5.01, 5.51], [6.21, 2.91, 1.04], [2.75, 5.59, 6.2], [3.9, 6.55, 8.93]], "O": [[3.85, 9.37, 7.41], [10.34, 0.88, 10.69], [10.5, 5.9, 1.29], [10.12, 8.21, 2.48], [8.03, 6.69, 2.31], [3.66, 7.64, 5.26], [2.2, 3.15, 2.56], [5.41, 7.27, 7.17], [0.98, 10.84, 6.4], [7.7, 5.84, 7.47], [0.98, 7.65, 0.03], [5.21, 3.37, 7.38], [8.94, 7.67, 0.1], [7.43, 2.32, 2.64], [2.94, 1.75, 0.36], [6.13, 3.45, 9.89], [7.1, 4.72, 3.62], [1.19, 1.47, 4.27], [7.16, 0.89, 10.83], [2.77, 10.74, 9.51], [3.83, 0.99, 2.72], [1.2, 3.34, 8.67], [2.31, 6.14, 1.64], [0.47, 10.28, 1.56], [10.89, 10.11, 4.11], [7.78, 1.06, 7.13], [6.68, 4.95, 0.93], [7.31, 8.0, 8.95], [0.49, 3.6, 6.21], [4.54, 1.56, 9.21], [8.94, 9.77, 9.7], [3.92, 4.31, 5.29], [0.01, 1.92, 1.96], [3.6, 8.16, 9.81], [1.65, 5.49, 4.64], [10.54, 1.6, 8.07], [10.01, 5.68, 5.42], [5.26, 6.35, 2.7], [10.18, 8.92, 7.27], [9.52, 3.9, 7.93], [9.89, 1.11, 5.43], [4.74, 10.8, 0.23], [1.24, 8.29, 5.76], [3.6, 4.02, 9.49], [3.03, 10.1, 4.82], [1.31, 5.05, 10.48], [5.72, 2.59, 4.68], [5.84, 5.96, 9.4], [6.77, 9.22, 0.28], [2.38, 5.78, 8.07], [4.57, 3.43, 1.85], [10.1, 6.44, 8.47], [8.15, 2.96, 5.19], [8.27, 5.06, 9.88], [1.48, 9.03, 8.3], [1.75, 8.48, 3.19], [7.6, 0.5, 4.44], [5.68, 9.43, 5.48], [10.86, 3.78, 3.72], [9.06, 0.22, 2.06], [3.92, 1.54, 5.96], [6.45, 10.89, 2.24]], "Si": [[1.05, 6.16, 0.66], [0.35, 9.23, 2.81], [3.04, 9.25, 8.84], [4.83, 3.12, 8.93], [2.44, 8.62, 4.69], [7.91, 8.69, 10.29], [0.67, 9.3, 6.87], [3.75, 0.74, 10.35], [7.75, 0.7, 2.82], [10.46, 0.58, 1.25], [4.71, 8.48, 6.27], [8.34, 1.36, 5.7], [6.69, 5.77, 2.39], [6.31, 10.75, 0.59], [0.27, 4.76, 5.01], [0.79, 2.6, 3.16], [9.42, 7.07, 1.59], [2.1, 4.63, 9.13], [3.46, 2.27, 1.88], [0.27, 0.41, 5.02], [6.72, 4.91, 10.31], [7.06, 3.17, 4.0], [4.58, 3.0, 5.88], [8.99, 5.32, 8.43], [10.93, 3.09, 7.63], [6.57, 6.81, 8.18]], "Y": [[10.65, 8.26, 9.43], [4.88, 0.23, 4.4], [8.71, 0.9, 9.13], [3.43, 5.14, 3.21]]}}, "density": {"method": "The volume that VASP's r²SCAN+rVV10 gave after the learned potential's quench.", "known_error": "It was 4% from the measured density (root mean square) in 45 oxide glasses and dense films.", "g_per_cm3": 2.68}, "thermal_conductivity": {"method": "Calculated by the harmonic theory of Allen and Feldman, in r²SCAN+rVV10 without spin, by our plane-wave PAW DFT code. That relaxed the cell's atoms again at its volume, to 0.003 eV/Å, and found its force constants by perturbation theory, at 500 eV and Γ. They were interpolated to 4×4×4 wavevectors, with the long-ranged forces of the Born charges. A mode's diffusivity sums its couplings to the others by the heat flux, and we gave that sum's delta function a Gaussian's standard deviation of 1.4 meV, which is four spacings of the lower half of the modes. The modes have Bose–Einstein statistics, and the structure is frozen at every temperature. Anharmonicity, the long free paths of sound waves, any electrons' heat and a film's interfaces are left out.", "known_error": "It usually reads low, and it failed its check on films. For about 55 bulk oxide glasses at room temperature, it gave a median 0.8 of the measured value, and 0.65 to 1.1 for eight in ten. About a quarter of those were measured as diffusivities, which we multiplied by our own heat capacities. For 19 oxide and nitride films the median was 0.8 too, but that range was 0.5 to 1.6, and it predicted the changes between one laboratory's films no better than assuming none. In–Zn and In–Ga–Zn oxides read 0.45 to 0.75, and no oxide of Hf or Zr could be checked. Other temperatures are nearly unchecked, and the cold values can be much lower still, as Si₃N₄'s was at 100 K.", "at_300_k_w_per_m_k": 0.843, "along_x_y_and_z_at_300_k_w_per_m_k": [0.866, 0.758, 0.906], "by_temperature_w_per_m_k": {"100 K": 0.425, "150 K": 0.587, "200 K": 0.699, "250 K": 0.781, "300 K": 0.843, "400 K": 0.929, "500 K": 0.983, "600 K": 1.02}}, "dielectric_response": {"method": "Perturbation theory in r²SCAN+rVV10 by our DFT code, on a shifted 2×2×2 mesh, with the ions' part from the harmonic modes at Γ. One soft mode can dominate that part in a cell.", "known_error": "These weren't themselves checked against measurements. In 356 oxide cells both constants were a median 2% above those of a method in VASP, whose static constant erred by about 25% against measured oxides. That one was 1.6 to 1.8 times too high for five of nine films with much La or Zr, and only 0.4 to 0.6 of the four highest measured constants, those of Nb₂O₅, SrTa₂O₆, LaLuO₃ and a bismuth borate.", "electronic_dielectric_constant": 2.45, "static_dielectric_constant": 5.79, "mean_born_charges_e": {"Li": 1.06, "O": -1.7, "Si": 3.17, "Y": 3.56}}, "run_times": ["r²SCAN+rVV10 relaxation, perturbation theory with a field and Allen–Feldman sums in our DFT code (100 atoms): 371 s on 16 vCPUs (AMD EPYC)."]}